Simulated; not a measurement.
{"material": "amorphous SiO₂/largely crystalline HfO₂ with an oxide layer of 75% V and 25% Tc", "family": "dipole layers between amorphous silica and largely crystalline hafnia", "design": {"dopant": "Tc", "codopant": "V", "share": 75}, "added_cations_1e14_per_cm2": {"Tc": 1.81, "V": 5.44}, "method": "Learned potentials made this structure. NEP89 quenched the two films, and PET-MAD relaxed them, and then, with every mass set to 25 u, melted the middle of the stack at 5000 K, held it at 3200 K for 4.5 ps, cooled it to 1400 K in 9 ps and then to 100 K, and relaxed it. r²SCAN at 500 eV (PAW, Γ point, dipole correction) then relaxed it for up to 12 steps, towards 0.12 eV/Å. Atoms tagged 0 stayed where the potentials put them, and those tagged 2 moved as one body. The undoped stacks' and crystalline oxides' values were calculated beforehand in the DFT code, with the same PAW files. A threshold shift is the vacuum step of a blank, which is the same stack with a layer of HfO₂, less this stack's. In trials with Tc alone, no chain of bonds joined the silica to the hafnia in 8 of 11 cells. The shift of such a cell is that of two separate faces with the oxide between them, and not of a bonded gate stack.", "check_against_measurements": "This method missed its check: for six elements, differences between mean shifts were 0.32 V off, where 0.25 was allowed and predicting no change gives 0.44. That supports a large change's direction, and not its size. The other quantities are unchecked. No measured shift was compared for Tc. No measured shift was compared for V.", "limits": "There is no silicon channel, gate metal or fixed charge, and the layer was put at the interface by hand. The potentials have no explicit long-range electrostatics. PET-MAD's energies favour large dipoles more than r²SCAN's do, so it probably exaggerates differences between layers. The slab's free faces can set its gap. The melt's height is fixed by an assumed volume for each oxide, which the added thickness mostly repeats.", "note": "This is one small glass. Its step scatters from glass to glass by 0.6 to 1.2 V, depending on the layer, so only the mean of many is a prediction. A state's shares are as the DFT code divides it among the atoms, and another division would give other shares.", "zero_of_the_shifts": "The blank only adds HfO₂ to HfO₂, which should shift nothing, yet its vacuum step lies 0.26 ± 0.05 V from that of the stack with no layer, for an unknown cause. So the zero of these shifts is unsure by about that much, and those from the blank were mostly more negative than the measured ones. This layer's mean shift is negative from the blank and positive from the stack with no layer, so the calculation doesn't show which way it moves a threshold.", "r2SCAN": {"vacuum_step_hafnia_less_silica_eV": -2.374, "slab_gap_eV": 1.922, "highest_filled_state_shares": {"O": 0.96, "Si": 0.02, "Hf": 0.0, "V": 0.01, "Tc": 0.0}, "lowest_empty_state_shares": {"O": 0.25, "Si": 0.0, "Hf": 0.04, "V": 0.71, "Tc": 0.0}, "threshold_shift_V": 0.699, "largest_force_left_eV_per_angstrom": 0.061, "dopants": {"Tc": {"effective_coordination_number": 3.91, "oxygen_bond_angstrom": 1.711, "share_of_its_oxygens_on_Si": 0.0, "share_of_its_oxygens_on_Hf": 0.38}, "V": {"effective_coordination_number": 3.77, "oxygen_bond_angstrom": 1.708, "share_of_its_oxygens_on_Si": 0.23, "share_of_its_oxygens_on_Hf": 0.59}}, "Si_O_Si_bridges": 45, "oxygens_on_one_Si": 6, "O_O_bonds": 0}, "structure_from_the_learned_potentials": {"cell_angstrom": [10.5, 10.5, 31.0], "elements": "O O O Si O O O Si Si Si O O O O Si O O O O O O O O O O Si Si O O O Si Si O Si O O Si O O O Si Si Si O Si O O Si O O O O O O O O Si O Si O O Si Si O Si O Si Si O Si O O O Hf O O Hf O O Hf O O O Hf O O Hf Hf Hf O O Hf Hf O O O Hf Hf O O O O O O O Hf O Hf Hf Hf O O O O O O O Hf O O Hf O O Hf O Hf O O O Hf Hf O Hf O O O O O O O O Hf Hf O O V O O O O V V O O O O O O V O O O Tc O O O V O O O Tc V O O", "tags": "100111011010110110000010100110101110001000001010011100100010110000110111221221111112122221112211212222122111121212221111221121111111212112222121111111111111111111111111111111", "positions_angstrom": [[7.403, 10.374, 12.16], [8.244, 7.063, 5.3], [1.873, 1.411, 7.119], [3.387, 4.108, 12.165], [3.23, 5.677, 12.558], [2.321, 6.348, 10.303], [1.326, 9.439, 7.388], [6.517, 6.415, 10.759], [9.924, 2.553, 9.834], [7.905, 9.722, 8.595], [7.122, 2.57, 12.298], [9.821, 8.393, 6.578], [6.972, 7.863, 11.351], [2.274, 3.098, 12.697], [4.308, 3.884, 6.508], [2.79, 0.656, 11.757], [5.785, 3.316, 10.193], [9.495, 9.501, 8.925], [7.973, 9.884, 5.385], [5.726, 4.216, 5.785], [7.394, 2.097, 5.652], [3.8, 10.243, 7.613], [8.731, 1.294, 13.712], [7.485, 3.846, 7.702], [7.351, 5.968, 9.409], [7.238, 3.66, 6.089], [0.405, 1.994, 6.868], [0.882, 2.36, 10.575], [6.78, 5.188, 11.788], [1.698, 5.361, 7.855], [2.552, 3.951, 16.499], [2.68, 9.256, 8.236], [3.327, 3.945, 10.54], [3.348, 9.737, 11.225], [8.972, 1.615, 10.809], [7.784, 0.582, 7.715], [1.443, 4.853, 6.325], [3.001, 4.612, 5.814], [4.834, 3.627, 12.669], [8.394, 4.509, 5.31], [8.338, 4.94, 8.56], [3.43, 1.327, 7.509], [1.965, 6.646, 8.794], [0.536, 7.417, 8.851], [6.515, 9.42, 11.227], [4.382, 4.26, 8.112], [9.263, 4.066, 9.635], [0.031, 8.687, 7.981], [7.431, 8.528, 7.557], [2.583, 9.637, 9.795], [4.956, 9.801, 11.341], [3.512, 5.103, 17.182], [0.649, 3.451, 6.232], [0.347, 5.81, 5.521], [6.847, 9.87, 9.729], [4.195, 2.248, 6.421], [9.213, 5.822, 5.836], [9.158, 5.789, 7.463], [6.162, 3.686, 11.752], [9.852, 1.128, 5.988], [3.263, 2.543, 16.426], [1.658, 1.816, 11.913], [8.248, 0.815, 6.161], [3.086, 7.684, 8.176], [8.273, 8.459, 6.142], [10.147, 2.132, 8.264], [3.427, 6.79, 11.389], [4.346, 3.351, 9.45], [3.798, 1.894, 8.981], [8.112, 1.327, 12.199], [3.074, 8.281, 11.937], [4.885, 6.615, 10.643], [9.157, 1.005, 23.424], [5.233, 9.842, 24.125], [0.385, 10.095, 21.406], [3.959, 2.699, 25.322], [5.432, 6.162, 23.812], [5.055, 9.665, 21.961], [9.53, 7.887, 23.09], [6.042, 2.761, 19.764], [5.606, 2.358, 17.915], [2.362, 8.767, 17.906], [7.247, 6.563, 16.472], [2.853, 7.725, 25.069], [10.114, 0.077, 18.973], [1.065, 4.375, 23.629], [5.326, 2.629, 23.782], [7.786, 0.962, 24.96], [0.395, 6.371, 23.612], [9.644, 2.573, 19.375], [10.129, 5.793, 21.642], [1.239, 9.55, 19.49], [2.612, 4.378, 24.932], [3.414, 9.68, 25.517], [8.949, 3.9, 23.101], [7.157, 6.853, 22.729], [10.494, 2.573, 23.889], [6.844, 6.234, 20.866], [6.032, 8.111, 24.614], [6.881, 5.95, 25.31], [3.819, 4.282, 23.286], [6.347, 4.348, 23.405], [5.724, 7.971, 20.256], [8.747, 9.483, 24.923], [1.158, 8.32, 24.159], [3.306, 4.028, 21.358], [7.408, 4.233, 20.542], [6.938, 7.694, 18.123], [9.403, 3.967, 20.934], [8.008, 7.584, 24.484], [4.739, 0.834, 19.716], [9.155, 2.632, 25.442], [2.846, 9.493, 20.717], [1.482, 2.708, 25.494], [1.583, 6.134, 25.373], [1.137, 0.716, 23.954], [8.349, 6.687, 13.872], [3.984, 7.852, 21.325], [0.29, 6.248, 16.496], [8.052, 7.087, 19.621], [10.244, 9.812, 23.361], [3.886, 7.752, 23.411], [9.973, 5.215, 19.185], [4.002, 1.208, 17.674], [6.17, 0.019, 25.7], [0.123, 1.74, 17.798], [10.312, 2.382, 21.738], [4.258, 4.106, 19.559], [7.139, 9.556, 15.457], [3.62, 0.789, 21.376], [9.366, 0.846, 20.721], [1.687, 4.721, 20.299], [7.919, 4.276, 24.807], [0.679, 7.615, 19.595], [6.45, 0.901, 23.396], [4.849, 5.967, 21.674], [4.958, 2.596, 21.589], [6.68, 2.715, 25.29], [9.311, 6.008, 24.82], [3.836, 0.903, 23.446], [4.038, 5.99, 25.331], [6.52, 9.968, 20.408], [2.712, 1.098, 25.093], [2.402, 2.3, 21.363], [4.163, 10.101, 16.484], [10.289, 4.901, 17.541], [0.678, 1.142, 12.992], [8.219, 9.774, 21.315], [2.095, 4.695, 15.136], [0.441, 1.748, 15.826], [0.959, 6.255, 20.587], [3.534, 8.512, 16.751], [4.766, 7.573, 17.447], [2.001, 0.921, 18.458], [6.881, 4.459, 14.616], [0.741, 6.712, 13.796], [2.696, 7.651, 15.459], [10.207, 3.551, 13.899], [4.28, 5.656, 18.636], [1.24, 3.752, 17.532], [5.595, 6.885, 14.163], [7.372, 1.417, 20.302], [7.011, 6.138, 14.733], [9.17, 3.923, 16.964], [6.729, 9.628, 18.49], [3.369, 6.708, 19.587], [10.262, 2.006, 14.221], [9.877, 9.553, 15.099], [8.839, 8.477, 17.373], [1.955, 6.812, 21.893], [8.633, 9.762, 16.206], [1.463, 6.378, 15.132], [5.96, 5.786, 18.81], [8.828, 0.854, 16.935]]}, "structure_after_r2SCAN": {"cell_angstrom": [10.5, 10.5, 31.0], "elements": "O O O Si O O O Si Si Si O O O O Si O O O O O O O O O O Si Si O O O Si Si O Si O O Si O O O Si Si Si O Si O O Si O O O O O O O O Si O Si O O Si Si O Si O Si Si O Si O O O Hf O O Hf O O Hf O O O Hf O O Hf Hf Hf O O Hf Hf O O O Hf Hf O O O O O O O Hf O Hf Hf Hf O O O O O O O Hf O O Hf O O Hf O Hf O O O Hf Hf O Hf O O O O O O O O Hf Hf O O V O O O O V V O O O O O O V O O O Tc O O O V O O O Tc V O O", "tags": "100111011010110110000010100110101110001000001010011100100010110000110111221221111112122221112211212222122111121212221111221121111111212112222121111111111111111111111111111111", "positions_angstrom": [[7.33, 10.378, 12.156], [8.244, 7.063, 5.3], [1.873, 1.411, 7.119], [3.362, 4.1, 12.154], [3.162, 5.657, 12.562], [2.309, 6.336, 10.302], [1.326, 9.439, 7.388], [6.502, 6.404, 10.755], [9.896, 2.541, 9.833], [7.905, 9.722, 8.595], [7.112, 2.585, 12.312], [9.821, 8.393, 6.578], [6.931, 7.86, 11.348], [2.269, 3.086, 12.719], [4.308, 3.884, 6.508], [2.732, 0.618, 11.792], [5.776, 3.331, 10.197], [9.495, 9.501, 8.925], [7.973, 9.884, 5.385], [5.726, 4.216, 5.785], [7.394, 2.097, 5.652], [3.8, 10.243, 7.613], [8.708, 1.244, 13.672], [7.485, 3.846, 7.702], [7.342, 5.962, 9.412], [7.238, 3.66, 6.089], [0.405, 1.994, 6.868], [0.815, 2.328, 10.654], [6.789, 5.195, 11.804], [1.698, 5.361, 7.855], [2.182, 3.893, 16.693], [2.68, 9.256, 8.236], [3.305, 3.927, 10.535], [3.307, 9.717, 11.23], [8.917, 1.593, 10.782], [7.784, 0.582, 7.715], [1.443, 4.853, 6.325], [3.001, 4.612, 5.814], [4.82, 3.648, 12.658], [8.394, 4.509, 5.31], [8.338, 4.94, 8.56], [3.43, 1.327, 7.509], [1.965, 6.646, 8.794], [0.536, 7.417, 8.851], [6.472, 9.414, 11.207], [4.382, 4.26, 8.112], [9.253, 4.059, 9.64], [0.031, 8.687, 7.981], [7.431, 8.528, 7.557], [2.558, 9.63, 9.798], [4.915, 9.792, 11.312], [3.126, 5.059, 17.374], [0.649, 3.451, 6.232], [0.347, 5.81, 5.521], [6.84, 9.864, 9.723], [4.195, 2.248, 6.421], [9.213, 5.822, 5.836], [9.158, 5.789, 7.463], [6.153, 3.701, 11.75], [9.852, 1.128, 5.988], [2.909, 2.49, 16.649], [1.624, 1.795, 11.977], [8.248, 0.815, 6.161], [3.086, 7.684, 8.176], [8.273, 8.459, 6.142], [10.147, 2.132, 8.264], [3.403, 6.768, 11.4], [4.338, 3.35, 9.446], [3.798, 1.894, 8.981], [8.062, 1.318, 12.167], [3.053, 8.26, 11.945], [4.864, 6.569, 10.666], [8.738, 0.93, 23.598], [4.814, 9.766, 24.298], [-0.01, 10.022, 21.574], [3.541, 2.624, 25.496], [5.014, 6.087, 23.986], [4.641, 9.618, 22.138], [9.115, 7.811, 23.263], [5.666, 2.707, 19.944], [5.258, 2.292, 18.098], [1.958, 8.68, 18.038], [6.792, 6.553, 16.569], [2.434, 7.649, 25.242], [9.752, 0.002, 19.105], [0.646, 4.3, 23.803], [4.908, 2.554, 23.956], [7.368, 0.887, 25.134], [-0.024, 6.296, 23.786], [9.299, 2.512, 19.51], [9.713, 5.693, 21.816], [0.857, 9.468, 19.632], [2.194, 4.303, 25.105], [2.995, 9.604, 25.691], [8.531, 3.818, 23.278], [6.741, 6.783, 22.901], [10.076, 2.498, 24.063], [6.46, 6.213, 21.017], [5.613, 8.035, 24.788], [6.462, 5.874, 25.483], [3.4, 4.207, 23.46], [5.928, 4.272, 23.579], [5.325, 7.92, 20.47], [8.328, 9.408, 25.096], [0.74, 8.244, 24.333], [2.946, 3.992, 21.517], [7.006, 4.2, 20.688], [6.566, 7.668, 18.247], [8.993, 3.881, 21.079], [7.589, 7.508, 24.657], [4.348, 0.789, 19.893], [8.737, 2.557, 25.615], [2.45, 9.43, 20.876], [1.063, 2.633, 25.668], [1.164, 6.058, 25.547], [0.718, 0.641, 24.127], [8.152, 6.914, 14.12], [3.577, 7.8, 21.503], [-0.008, 6.206, 16.66], [7.663, 7.076, 19.77], [9.825, 9.737, 23.534], [3.468, 7.677, 23.584], [9.613, 5.167, 19.38], [3.669, 1.132, 17.847], [5.752, -0.056, 25.874], [-0.196, 1.681, 17.936], [9.895, 2.3, 21.9], [3.918, 4.082, 19.729], [6.903, 9.68, 15.364], [3.202, 0.738, 21.543], [8.991, 0.765, 20.847], [1.338, 4.683, 20.443], [7.5, 4.2, 24.981], [0.304, 7.534, 19.766], [6.031, 0.826, 23.569], [4.445, 5.897, 21.849], [4.567, 2.531, 21.768], [6.262, 2.639, 25.464], [8.892, 5.933, 24.993], [3.418, 0.828, 23.62], [3.619, 5.915, 25.505], [6.117, 9.921, 20.588], [2.293, 1.023, 25.266], [2.019, 2.268, 21.538], [3.804, 10.026, 16.65], [9.93, 4.893, 17.716], [0.71, 1.153, 13.145], [7.827, 9.706, 21.466], [1.771, 4.614, 15.301], [0.173, 1.758, 15.979], [0.544, 6.172, 20.758], [3.159, 8.447, 16.903], [4.377, 7.508, 17.639], [1.656, 0.843, 18.639], [6.878, 4.502, 14.635], [0.463, 6.584, 13.924], [2.392, 7.578, 15.589], [10.104, 3.517, 13.936], [3.925, 5.639, 18.797], [0.858, 3.709, 17.706], [5.385, 6.796, 14.111], [7.001, 1.368, 20.476], [6.8, 6.175, 14.806], [8.797, 3.965, 17.1], [6.282, 9.575, 18.67], [3.0, 6.665, 19.76], [10.173, 1.981, 14.292], [9.689, 9.529, 15.232], [8.38, 8.468, 17.403], [1.534, 6.73, 22.077], [8.348, 9.759, 16.215], [1.157, 6.294, 15.284], [5.61, 5.769, 18.957], [8.531, 0.809, 17.032]]}, "run_times": ["melt and quench of 2 cells with the learned potential PET-MAD, 64 runs (174 atoms): 2,580 to 5,944 s each on 4 vCPUs (AMD EPYC, Intel Xeon).", "r²SCAN relaxation, 127 runs (174 atoms): 127 to 1,290 s each on 16 vCPUs (AMD EPYC, Intel Xeon).", "HSE06 single point, 4 runs (174 atoms): 1,443 to 2,003 s each on 16 vCPUs (Intel Xeon)."]}